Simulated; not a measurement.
{"formula": "NiC7N3H4", "space_group": "C2/c", "property": "a calculation that gave no result", "of": {"calculation": "the peeling of one layer"}, "method": {"name": "the peeling of one layer, for the crystal as relaxed in r²SCAN+rVV10", "program": "The DFT code for the ground state"}, "notes": ["The remaining notes are on the crystal's structure and ground state.", "Without a U, the gap in r²SCAN+rVV10 of a compound with moments on an open d shell can be several times too narrow.", "r²SCAN+rVV10 can choose the wrong magnetic order, or give one to a crystal that really has none."], "caution": "Some of these results are doubtful; see the notes after them.", "structure": {"cell": {"a": 6.464, "b": 16.583, "c": 11.714, "beta": 91.54}, "sites": [["Ni", "4a", 0, 0, 0], ["Ni", "4e", 0, 0.3689, 0.25], ["C", "8f", 0.0458, 0.2919, 0.9006], ["C", "8f", 0.0949, 0.1977, 0.217], ["C", "8f", 0.1235, 0.3676, 0.8758], ["C", "8f", 0.1545, 0.2245, 0.8658], ["C", "8f", 0.1807, 0.0737, 0.5643], ["C", "8f", 0.1951, 0.1272, 0.1844], ["C", "8f", 0.1951, 0.0281, 0.8963], ["N", "8f", 0.169, 0.2711, 0.1902], ["N", "8f", 0.1818, 0.4494, 0.1668], ["N", "8f", 0.2044, 0.3829, 0.3887], ["H", "8f", 0.0435, 0.4218, 0.9011], ["H", "8f", 0.0959, 0.2845, 0.5535], ["H", "8f", 0.0987, 0.1647, 0.8834], ["H", "8f", 0.1357, 0.0688, 0.208]], "relaxed_in": "r²SCAN+rVV10", "starting_structure": "a measured one from the Crystallography Open Database"}, "ground_state": {"method": "r²SCAN+rVV10", "program": "dft", "energy_above_hull_meV_per_atom": 227, "magnetic_order": "ferromagnetic", "kind_of_order_is_decided_in_this_method": false}, "notes_on_the_results": {"notes": ["Those differ slightly, which adds to the error of any difference between the runs, and can by itself fail a check.", "One of the crystal's layers was to be taken out into vacuum, but the free layer's band gap or moments differ so much from the crystal's that its magnetic electrons may have settled in another state, so the two energies aren't compared.", "The remaining notes are on the crystal's structure and ground state.", "The magnetic order is undecided, since the lowest states are too close to rank with confidence."]}, "run_times": {"this_calculation": ["r²SCAN+rVV10 single point, 2 runs (60 atoms, spin-polarised): 20 s (32 k-points) and 33 s (8 k-points, cell with vacuum) on 16 vCPUs (AMD EPYC).", "r²SCAN+rVV10 single point (60 atoms, 8 k-points, spin-polarised, cell with vacuum): 5.5 min on 16 vCPUs (AMD EPYC).", "Together these used 1.7 vCPU-hours."]}}